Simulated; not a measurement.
{"formula": "Pb8O5(PO4)2", "space_group": "C2/m", "property": "Bader charges", "method": {"name": "r²SCAN+rVV10, with Bader's analysis of the density", "program": "our DFT code", "known_error": "In our tests on over 100 crystals, our DFT code's and VASP's mean charges of an element differed by 0.01 e in the median, and by about 0.3 e at most, in perchlorates, where our DFT code's match a calculation with all the electrons."}, "notes": ["Sites are numbered by element in the order of the structure's list, and are given only where an element's atoms differ by 0.05 e or more.", "A Bader charge is not an oxidation state: in a salt it's usually smaller, and in an alloy it also counts how the atoms share the space.", "Our own script averages the atoms' charges, and gives any maximum of the density on a bond between two like atoms of a non-metal or metalloid to those atoms.", "The values leave out spin–orbit coupling.", "The remaining notes are on the crystal's structure and ground state.", "The gap in r²SCAN+rVV10 is typically 20 to 30% too narrow, by our tests.", "With spin–orbit coupling a gap in r²SCAN+rVV10 is usually too narrow, so it needn't be nearer the real one than the gap without."], "caution": "The crystal's structure or ground state is in some doubt; see the notes after the results.", "structure": {"cell": {"a": 10.632, "b": 10.152, "c": 14.323, "beta": 98.63}, "sites": [["Pb", "4i", 0.0681, 0, 0.2089], ["Pb", "4i", 0.1582, 0, 0.6151], ["Pb", "4i", 0.2441, 0, 0.9889], ["Pb", "4i", 0.4295, 0, 0.8001], ["Pb", "8j", 0.0925, 0.2546, 0.4095], ["Pb", "8j", 0.1899, 0.2414, 0.7969], ["P", "4g", 0, 0.2452, 0], ["P", "4i", 0.3436, 0, 0.4028], ["O", "4i", 0.2004, 0, 0.3614], ["O", "4i", 0.2281, 0, 0.8359], ["O", "4i", 0.3564, 0, 0.5113], ["O", "8j", 0.0289, 0.1425, 0.7094], ["O", "8j", 0.0728, 0.157, 0.9375], ["O", "8j", 0.0961, 0.3314, 0.0646], ["O", "8j", 0.0957, 0.3749, 0.634], ["O", "8j", 0.1919, 0.3564, 0.3069]], "relaxed_in": "r²SCAN+rVV10", "starting_structure": "a measured one from the Crystallography Open Database"}, "values": {"mean_charges_e": {"Pb": 1.33, "P": 3.85, "O": -1.41}, "charges_of_unlike_sites_e": {"O1": -1.54, "O2": -1.2, "O3": -1.54, "O4": -1.21, "O5": -1.53, "O6": -1.54, "O7": -1.53, "O8": -1.21}, "mean_basin_volumes_Å3": {"Pb": 23.9, "P": 2.9, "O": 14.3}}, "ground_state": {"method": "r²SCAN+rVV10", "program": "our DFT code", "energy_above_hull_meV_per_atom": 0, "magnetic_order": "none"}, "notes_on_the_results": {"notes": ["The remaining notes are on the crystal's structure and ground state.", "The ground state's band edges weren't searched for again with spin–orbit coupling, so its gap with that may be too wide."]}, "run_times": {"this_property": ["Our DFT code, r²SCAN+rVV10 single point with Bader charges (46 atoms, 50 k-points): 48 s on 16 vCPUs (AMD EPYC)."]}}